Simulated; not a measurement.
{"molecule": "Rh(MeCp)(C2H4)", "what": "How (ethylene)(methylcyclopentadienyl)rhodium ionises, takes up an electron and breaks into ions, in the gas", "formula": "C8H11Rh", "ligands": {"MeCp": "methylcyclopentadienyl", "C2H4": "ethylene"}, "about": "Each species is calculated as one molecule in vacuum, in its lowest form found. Molecules are chosen to fill series, and some have never been made.", "series": ["The ions of Rh(C2H4)X, in the gas", "The ions of Rh(MeCp)L (L neutral), in the gas", "The ions of Rh(MeCp)(C2H4)ₙ, in the gas", "Ions by the loss of X from Rh(C2H4)X, in the gas", "Ions by the loss of MeCp from Rh(MeCp)L (L neutral), in the gas", "Ions by the loss of MeCp from Rh(MeCp)(C2H4)ₙ, in the gas", "Ions by the loss of C2H4 from Rh(C2H4)X, in the gas", "Ions by the loss of L from Rh(MeCp)L (L neutral), in the gas"], "method": {"program": "PySCF 2.15.1, with density fitting. Our own code converges most of its orbitals, by direct minimisation, moves the atoms, and does some of its sums in a faster order.", "structures": "Relaxed in ωB97X-D3(BJ) and def2-TZVP (def2-SVP on C and H past 12 atoms), with core potentials beyond Kr, and with diffuse s and p functions for an anion. Differences of its forces gave the harmonic vibrations. Hirshfeld's charges and spins rest on spherical, spin-restricted Hartree–Fock atoms in their ground configurations, with fractional fillings.", "search": "A neutral's shapes, conformers and spins were searched with the learned potential OrbMol-v2, and then with DFT. Each ion was relaxed in its likely spins, first in def2-SVP, from the neutral's structure, from forms that the potential proposed and, with up to 8 atoms, from stretched and bent ones. It's the lowest form that any start reached, even if its bonds changed. Other isomers weren't searched for, and may lie lower.", "energies": "Differences of single points on those structures, with all electrons and scalar relativity (X2C), in x2c-TZVPPall with diffuse s, p and d functions (on H, x2c-TZVPall with a diffuse s). Each electronic state is the lowest found in ωB97X-D3(BJ), and the other methods start from it. Open shells are unrestricted, and so is a singlet where that was found to lower it. The main method is ωB97M-V, whose VV10 term is added after convergence, and B2GP-PLYP is a double hybrid. Each species has the spin that is lowest in ωB97M-V, unless all three other functionals put another lower. PBE0, and r²SCAN more so, tend to spread a hole or an extra electron too widely, which makes such ions too stable. An anion counts only if it holds its electron, in ωB97M-V and at its own structure, since the energy of one that doesn't depends on the basis.", "shared_terms": "Every method's value includes the same spin–orbit shift, from two-component X2C with Boettger's screening, in a split-valence basis, with 30% exact and 70% non-collinear Slater exchange, whose spin part is scaled where a transition metal's spin would otherwise change. In tests that scaling itself lowered a state by up to 0.14 eV (2% of an ionisation energy), and which states had it isn't recorded. The shift can also miss much of a degenerate level's lowering, which matters most in small radicals of heavy metals. Adiabatic values and thresholds are for 0 K, with the same unscaled zero-point energies. Vertical ones have none. An affinity is positive where the anion lies below the neutral.", "neutrals_whose_search_was_refined_in_PBE0-D3(BJ)_in_dft": ["Rh(MeCp)(C2H4)", "MeCp", "Rh(MeCp)", "C2H4"]}, "checks_against_measurements": ["On 24 measured vertical ionisation energies of transition metals' compounds (d⁰ and d¹⁰ halides and oxides, metallocenes and two carbonyls), ωB97M-V is off by a mean of 0.22 eV (2.3%), which passes the limit of 5% that was set beforehand, as do its trends. It had no case like this one, so this counts as unchecked.", "On 23 measured adiabatic ionisation energies of transition metals' compounds (small oxides, carbonyls, Cp compounds and three monofluorides), ωB97M-V is off by a mean of 0.22 eV (2.9%), which passes the limit of 5% that was set beforehand, as do its trends. It had no case like this one, so this counts as unchecked.", "On 36 measured adiabatic electron affinities of transition metals' compounds (mostly oxides and carbonyls, with only two halides), ωB97M-V is off by a mean of 0.20 eV (9.8%), which passes the limit of 12% that was set beforehand, as do its trends. It had no case like this one, so this counts as unchecked.", "On 14 measured vertical detachment energies (two thirds of them of metal halides' closed-shell anions), ωB97M-V is off by a mean of 0.13 eV (2.7%), but that is too few to judge. It gave no value for 1 more. Its mean signed error is -2.0%, and its largest is 0.22 eV. Its differences between related molecules are 17% off, and 5 of the 5 that are clearly not zero have the right sign. The other methods' mean errors are PBE0-D3(BJ) 11.1% on 14, r²SCAN-D4 15.0% on 14, B2GP-PLYP-D3(BJ) 5.4% on 14, CCSD(T) 1.2% on 14.", "On 16 measured thresholds of dissociative ionisation (of halomethanes, three hydrides and three carbonyls), ωB97M-V is off by a mean of 0.25 eV (2.1%), which passes the limit of 3% that was set beforehand, as do its trends. It had no case like this one, so this counts as unchecked.", "Vertical affinities and the other thresholds have no check of their own."], "check_of_the_search": "120 of these molecules, of up to 25 atoms, were drawn at random and calculated again from other starts, with twice the search. Of 63 main-group ones, 59 kept their ionisation energies and adiabatic affinity within 0.05 eV (about 0.5% of an ionisation energy), and in 1 a value changed by over 0.2 eV or only one search found the ion. Of 57 with a transition metal, 54 kept their ionisation energies and adiabatic affinity within 0.05 eV (about 0.5% of an ionisation energy), and in none a value changed by over 0.2 eV or only one search found the ion.", "check_in_a_second_code": "Psi4 1.11 repeated ωB97M-V's single points for 56 small molecules drawn at random, from its own first guess and with no search for the electronic state. Of 99 adiabatic ionisation energies and affinities, 88 agree within 0.02 eV (about 0.2% of an ionisation energy, or 1% of an affinity), and 9 differ by over 0.1 eV. In 8 of those Psi4's total energies are the higher, as they would be if it stopped in a higher state. The median difference is 0.3 meV. ", "doubts": ["Some of these results are doubtful; see the notes after them."], "ionisation": {"vertical_ionisation_energy": {"eV": {"ωB97M-V": 6.83, "PBE0-D3(BJ)": 6.73, "r²SCAN-D4": 6.67, "B2GP-PLYP-D3(BJ)": 6.87}, "agreement": "They agree on its sign, and span 0.20 eV (3% of ωB97M-V's).", "of_which_eV": {"spin–orbit": -0.01}}, "adiabatic_ionisation_energy": {"eV": {"ωB97M-V": 6.47, "PBE0-D3(BJ)": 6.44, "r²SCAN-D4": 6.43, "B2GP-PLYP-D3(BJ)": 6.57}, "agreement": "They agree on its sign, and span 0.14 eV (2% of ωB97M-V's).", "of_which_eV": {"zero-point": 0.02, "spin–orbit": 0.0}}, "the_ion's_relaxation_from_the_neutral's_structure_in_ωB97M-V_eV": -0.39, "the_orbital_that_is_emptied_in_ωB97M-V": {"percent_on": {"Rh 4d": 50, "C 2p": 46}, "rms_radius_Å": 1.8, "without_that_electron_it_is_a": "doublet"}}, "attachment": {"vertical_electron_affinity": {"eV": {"ωB97M-V": 0.49, "PBE0-D3(BJ)": 0.52, "r²SCAN-D4": 0.59, "B2GP-PLYP-D3(BJ)": 0.56}, "agreement": "They agree on its sign, and span 0.10 eV (20% of ωB97M-V's).", "of_which_eV": {"spin–orbit": -0.01}}, "adiabatic_electron_affinity": {"eV": {"ωB97M-V": 0.96, "PBE0-D3(BJ)": 0.92, "r²SCAN-D4": 0.97, "B2GP-PLYP-D3(BJ)": 0.84}, "agreement": "They agree on its sign, and span 0.13 eV (14% of ωB97M-V's).", "of_which_eV": {"zero-point": 0.11, "spin–orbit": 0.0}}, "anion's_vertical_detachment_energy": {"eV": {"ωB97M-V": 1.32, "PBE0-D3(BJ)": 1.3, "r²SCAN-D4": 1.32, "B2GP-PLYP-D3(BJ)": 1.31}, "agreement": "They agree on its sign, and span 0.02 eV (2% of ωB97M-V's).", "of_which_eV": {"spin–orbit": -0.02}}, "the_ion's_relaxation_from_the_neutral's_structure_in_ωB97M-V_eV": -0.35, "the_extra_electron's_orbital_in_the_relaxed_anion_in_ωB97M-V": {"percent_on": {"Rh 4d": 56, "C 2p": 33, "Rh 5s": 6}, "rms_radius_Å": 1.8, "without_that_electron_it_is_a": "singlet"}}, "breaking": {"a_threshold_is": "The least energy that an electron has to bring, for two parts at rest in their lowest forms. An ion can appear later than that, since no barrier or rate of breaking is calculated, and attachment happens only at the molecule's resonances, which aren't calculated either. A negative threshold means that the step gives out energy. To break a bond into neutrals or an ion pair, an electron usually has to excite the molecule first, which can take several eV more than the energy given. Only the breaks that are listed were calculated, and another, such as one within a ligand or the loss of H2 or HX, may need less.", "breaks": [{"parts": [{"species": "Rh(C2H4)", "name": "(ethylene)rhodium", "spins": {"Rh(C2H4)": "doublet", "Rh(C2H4)⁺": "triplet", "Rh(C2H4)⁻": "singlet"}, "in_ωB97M-V_eV": {"adiabatic ionisation energy": 7.02, "adiabatic electron affinity": 0.3}}, {"species": "MeCp", "name": "methylcyclopentadienyl radical", "spins": {"MeCp": "doublet", "MeCp⁺": "triplet", "MeCp⁻": "singlet"}, "in_ωB97M-V_eV": {"adiabatic ionisation energy": 8.0, "adiabatic electron affinity": 1.6}}], "thresholds": [{"bond dissociation energy at 0 K": "Rh(MeCp)(C2H4) → Rh(C2H4) + MeCp", "eV": {"ωB97M-V": 3.13, "PBE0-D3(BJ)": 3.14, "r²SCAN-D4": 3.27, "B2GP-PLYP-D3(BJ)": 3.54}, "agreement": "They agree on its sign, and span 0.41 eV (13% of ωB97M-V's).", "of_which_eV": {"zero-point": -0.16, "spin–orbit": -0.05}}, {"dissociative ionisation": "e⁻ + Rh(MeCp)(C2H4) → Rh(C2H4)⁺ + MeCp + 2 e⁻", "eV": {"ωB97M-V": 10.16, "PBE0-D3(BJ)": 10.24, "r²SCAN-D4": 10.44, "B2GP-PLYP-D3(BJ)": 10.74}, "agreement": "They agree on its sign, and span 0.58 eV (6% of ωB97M-V's).", "of_which_eV": {"zero-point": -0.13, "spin–orbit": -0.05}, "dissociation_energy_of_Rh(MeCp)(C2H4)⁺_into_these_in_ωB97M-V_eV": 3.69}, {"dissociative ionisation": "e⁻ + Rh(MeCp)(C2H4) → Rh(C2H4) + MeCp⁺ + 2 e⁻", "eV": {"ωB97M-V": 11.14, "PBE0-D3(BJ)": 11.04, "r²SCAN-D4": 11.12, "B2GP-PLYP-D3(BJ)": 11.42}, "agreement": "They agree on its sign, and span 0.38 eV (3% of ωB97M-V's).", "of_which_eV": {"zero-point": -0.13, "spin–orbit": -0.05}, "dissociation_energy_of_Rh(MeCp)(C2H4)⁺_into_these_in_ωB97M-V_eV": 4.67}, {"dissociative attachment": "e⁻ + Rh(MeCp)(C2H4) → Rh(C2H4)⁻ + MeCp", "eV": {"ωB97M-V": 2.84, "PBE0-D3(BJ)": 2.68, "r²SCAN-D4": 2.61, "B2GP-PLYP-D3(BJ)": 3.26}, "agreement": "They agree on its sign, and span 0.65 eV (23% of ωB97M-V's).", "of_which_eV": {"zero-point": -0.18, "spin–orbit": -0.02}, "dissociation_energy_of_Rh(MeCp)(C2H4)⁻_into_these_in_ωB97M-V_eV": 3.79}, {"dissociative attachment": "e⁻ + Rh(MeCp)(C2H4) → Rh(C2H4) + MeCp⁻", "eV": {"ωB97M-V": 1.53, "PBE0-D3(BJ)": 1.59, "r²SCAN-D4": 1.77, "B2GP-PLYP-D3(BJ)": 1.89}, "agreement": "They agree on its sign, and span 0.36 eV (24% of ωB97M-V's).", "of_which_eV": {"zero-point": -0.18, "spin–orbit": -0.05}, "dissociation_energy_of_Rh(MeCp)(C2H4)⁻_into_these_in_ωB97M-V_eV": 2.49}, {"ion pair": "e⁻ + Rh(MeCp)(C2H4) → Rh(C2H4)⁺ + MeCp⁻ + e⁻", "eV": {"ωB97M-V": 8.56, "PBE0-D3(BJ)": 8.69, "r²SCAN-D4": 8.94, "B2GP-PLYP-D3(BJ)": 9.09}, "agreement": "They agree on its sign, and span 0.53 eV (6% of ωB97M-V's).", "of_which_eV": {"zero-point": -0.15, "spin–orbit": -0.05}}]}, {"parts": [{"species": "Rh(MeCp)", "name": "(methylcyclopentadienyl)rhodium", "spins": {"Rh(MeCp)": "triplet", "Rh(MeCp)⁺": "doublet", "Rh(MeCp)⁻": "quartet"}, "in_ωB97M-V_eV": {"adiabatic ionisation energy": 6.3, "adiabatic electron affinity": 0.5}}, {"species": "C2H4", "name": "ethylene", "spins": {"C2H4": "singlet", "C2H4⁺": "doublet"}, "in_ωB97M-V_eV": {"adiabatic ionisation energy": 10.23}, "notes": ["No form of C2H4⁻ was found that holds its electron and lies less than 1 eV above C2H4, in ωB97X-D3(BJ) and without zero-point energy."]}], "thresholds": [{"bond dissociation energy at 0 K": "Rh(MeCp)(C2H4) → Rh(MeCp) + C2H4", "eV": {"ωB97M-V": 1.77, "PBE0-D3(BJ)": 1.96, "r²SCAN-D4": 2.17, "B2GP-PLYP-D3(BJ)": 2.27}, "agreement": "They agree on its sign, and span 0.50 eV (28% of ωB97M-V's).", "of_which_eV": {"zero-point": -0.1, "spin–orbit": 0.0}}, {"dissociative ionisation": "e⁻ + Rh(MeCp)(C2H4) → Rh(MeCp)⁺ + C2H4 + 2 e⁻", "eV": {"ωB97M-V": 8.07, "PBE0-D3(BJ)": 8.22, "r²SCAN-D4": 8.35, "B2GP-PLYP-D3(BJ)": 8.43}, "agreement": "They agree on its sign, and span 0.36 eV (4% of ωB97M-V's).", "of_which_eV": {"zero-point": -0.09, "spin–orbit": 0.0}, "dissociation_energy_of_Rh(MeCp)(C2H4)⁺_into_these_in_ωB97M-V_eV": 1.61}, {"dissociative ionisation": "e⁻ + Rh(MeCp)(C2H4) → Rh(MeCp) + C2H4⁺ + 2 e⁻", "eV": {"ωB97M-V": 12.0, "PBE0-D3(BJ)": 12.17, "r²SCAN-D4": 12.33, "B2GP-PLYP-D3(BJ)": 12.55}, "agreement": "They agree on its sign, and span 0.55 eV (5% of ωB97M-V's).", "of_which_eV": {"zero-point": -0.16, "spin–orbit": 0.0}, "dissociation_energy_of_Rh(MeCp)(C2H4)⁺_into_these_in_ωB97M-V_eV": 5.54}, {"dissociative attachment": "e⁻ + Rh(MeCp)(C2H4) → Rh(MeCp)⁻ + C2H4", "eV": {"ωB97M-V": 1.27, "PBE0-D3(BJ)": 1.34, "r²SCAN-D4": 1.39, "B2GP-PLYP-D3(BJ)": 1.65}, "agreement": "They agree on its sign, and span 0.38 eV (30% of ωB97M-V's).", "of_which_eV": {"zero-point": -0.13, "spin–orbit": -0.01}, "dissociation_energy_of_Rh(MeCp)(C2H4)⁻_into_these_in_ωB97M-V_eV": 2.22}, {"ion pair": "e⁻ + Rh(MeCp)(C2H4) → Rh(MeCp)⁻ + C2H4⁺ + e⁻", "eV": {"ωB97M-V": 11.5, "PBE0-D3(BJ)": 11.55, "r²SCAN-D4": 11.56, "B2GP-PLYP-D3(BJ)": 11.93}, "agreement": "They agree on its sign, and span 0.43 eV (4% of ωB97M-V's).", "of_which_eV": {"zero-point": -0.19, "spin–orbit": -0.01}}]}], "notes": ["In ωB97M-V the lowest dissociative ionisation here is e⁻ + Rh(MeCp)(C2H4) → Rh(MeCp)⁺ + C2H4 + 2 e⁻, at 8.07 eV. It's the lowest in the other methods too.", "In ωB97M-V the lowest dissociative attachment here is e⁻ + Rh(MeCp)(C2H4) → Rh(MeCp)⁻ + C2H4, at 1.27 eV. It's the lowest in the other methods too."]}, "structures": [{"species": "Rh(MeCp)(C2H4)", "spin": "singlet", "spins_relaxed": ["singlet", "triplet"], "electronic_energies_of_other_low_spins_over_this_one_eV": {"triplet": {"ωB97M-V": 0.38, "PBE0-D3(BJ)": 0.36, "r²SCAN-D4": 0.34, "B2GP-PLYP-D3(BJ)": 0.6}}, "in_ωB97X-D3(BJ)": {"parts": [{"part": "Rh", "count": 1, "Hirshfeld_charge_e": 0.3}, {"part": "MeCp", "count": 1, "distances_Å": {"Rh–C": [2.072, 2.224, 2.224, 2.27, 2.27]}, "Hirshfeld_charge_e": -0.08}, {"part": "C2H4", "count": 1, "distances_Å": {"Rh–C": [2.063, 2.063]}, "Hirshfeld_charge_e": -0.22}], "angles_degrees": {"C2H4–Rh–MeCp": [144]}, "zero_point_energy_eV": 4.528, "atoms_Å": "Rh 0.000 0.000 0.000; C -0.305 2.003 -0.917; C -1.475 1.431 -0.264; C -2.797 1.163 -0.921; C -1.228 1.437 1.172; C 0.108 1.815 1.359; C 0.678 2.166 0.068; H -0.207 2.206 -1.983; H -2.659 0.820 -1.957; H -3.407 2.081 -0.943; H -3.360 0.393 -0.373; H -1.941 1.142 1.941; H 0.638 1.857 2.310; H 1.700 2.509 -0.093; C -0.910 -1.849 -0.099; C -0.348 -1.504 -1.369; H -0.390 -2.587 0.528; H -1.995 -1.829 0.057; H -0.992 -1.213 -2.206; H 0.588 -1.988 -1.682"}}, {"species": "Rh(MeCp)(C2H4)⁺", "spin": "doublet", "⟨S²⟩_in_ωB97M-V": 0.76, "spins_relaxed": ["doublet", "quartet"], "starts_relaxed": {"by the learned potential": 32, "by DFT": 4}, "in_ωB97X-D3(BJ)": {"parts": [{"part": "Rh", "count": 1, "Hirshfeld_charge_e": 0.48, "Hirshfeld_spin": 0.63}, {"part": "MeCp", "count": 1, "distances_Å": {"Rh–C": [2.124, 2.158, 2.187, 2.211, 2.244]}, "Hirshfeld_charge_e": 0.38, "Hirshfeld_spin": 0.25}, {"part": "C2H4", "count": 1, "distances_Å": {"Rh–C": [2.199, 2.206]}, "Hirshfeld_charge_e": 0.14, "Hirshfeld_spin": 0.11}], "angles_degrees": {"C2H4–Rh–MeCp": [135]}, "zero_point_energy_eV": 4.548, "atoms_Å": "Rh 0.000 0.000 0.000; C -0.024 1.769 -1.236; C -1.338 1.523 -0.633; C -2.610 1.305 -1.387; C -1.194 1.689 0.780; C 0.189 1.912 1.046; C 0.891 2.050 -0.200; H 0.187 1.766 -2.305; H -2.440 0.732 -2.309; H -3.021 2.286 -1.678; H -3.361 0.794 -0.769; H -1.990 1.585 1.519; H 0.637 2.022 2.035; H 1.957 2.248 -0.316; C -1.069 -1.773 -0.739; C -0.050 -1.489 -1.627; H -0.918 -2.505 0.066; H -2.107 -1.511 -0.960; H -0.249 -0.994 -2.582; H 0.925 -1.984 -1.540"}}, {"species": "Rh(MeCp)(C2H4)⁻", "spin": "doublet", "⟨S²⟩_in_ωB97M-V": 0.76, "spins_relaxed": ["doublet", "quartet"], "starts_relaxed": {"by the learned potential": 28, "by DFT": 4}, "in_ωB97X-D3(BJ)": {"parts": [{"part": "Rh", "count": 1, "Hirshfeld_charge_e": 0.16, "Hirshfeld_spin": 0.81}, {"part": "MeCp", "count": 1, "distances_Å": {"Rh–C": [2.3, 2.309, 2.313, 2.323, 2.325]}, "Hirshfeld_charge_e": -0.64, "Hirshfeld_spin": 0.16}, {"part": "C2H4", "count": 1, "distances_Å": {"Rh–C": [2.068, 2.072]}, "Hirshfeld_charge_e": -0.52, "Hirshfeld_spin": 0.03}], "angles_degrees": {"C2H4–Rh–MeCp": [160]}, "zero_point_energy_eV": 4.42, "atoms_Å": "Rh 0.000 0.000 0.000; C -0.264 2.085 -0.990; C -1.397 1.837 -0.158; C -2.828 1.754 -0.612; C -0.934 1.743 1.192; C 0.487 1.912 1.181; C 0.905 2.135 -0.165; H -0.292 2.211 -2.074; H -2.890 1.365 -1.641; H -3.329 2.741 -0.594; H -3.403 1.071 0.034; H -1.560 1.590 2.072; H 1.138 1.898 2.057; H 1.925 2.324 -0.501; C -0.765 -1.879 -0.401; C 0.484 -1.679 -1.113; H -0.771 -2.568 0.459; H -1.715 -1.898 -0.958; H 0.476 -1.553 -2.206; H 1.377 -2.221 -0.761"}}], "notes_on_the_results": {"doubts": ["In ωB97M-V, Rh(C2H4)⁻ is a mixture of spins (⟨S²⟩ is 0.53, against 0.00 for a pure singlet), and no energy is corrected for that.", "The methods disagree on the spin of MeCp⁺: the singlet is lower in ωB97M-V, by up to 0.04 eV. The relaxed MeCp⁺ is taken as the triplet in every method."]}, "run_times": ["ωB97X-D3(BJ) relaxations of a neutral species, with its vibrations, and its single points in four functionals and with spin–orbit coupling, and its ions at that structure, its Hartree–Fock orbitals and its dipole in small fields, in PySCF, 2 runs (14 to 20 atoms): 1,792 to 2,076 s each on 8 vCPUs (AMD EPYC).", "search over the ions' shapes, conformers and spins, with the learned potential OrbMol-v2, 5 runs (6 to 20 atoms): 25 to 177 s each on 4 vCPUs (AMD EPYC).", "ωB97X-D3(BJ) relaxations of a cation, with its vibrations, and its single points in four functionals and with spin–orbit coupling, in PySCF, 2 runs (14 to 20 atoms): 524 to 2,579 s each on 8 vCPUs (AMD EPYC, Intel Xeon).", "ωB97X-D3(BJ) relaxations of an anion, with its vibrations, and its single points in four functionals and with spin–orbit coupling, in PySCF, 2 runs (14 to 20 atoms): 1,096 to 2,601 s each on 8 vCPUs (AMD EPYC).", "search over shapes, conformers and spins, with the learned potential OrbMol-v2 (7 atoms): 22 s on 4 vCPUs (AMD EPYC).", "ωB97X-D3(BJ) relaxations of a neutral species, with its vibrations, and its single points in four functionals and with spin–orbit coupling, and its ions at that structure, its Hartree–Fock orbitals and its dipole in small fields, in PySCF, 3 runs (6 to 13 atoms): 58 to 1,003 s each on 4 vCPUs (AMD EPYC).", "ωB97X-D3(BJ) relaxations of a cation, with its vibrations, and its single points in four functionals and with spin–orbit coupling, in PySCF, 3 runs (6 to 13 atoms): 63 to 481 s each on 4 vCPUs (AMD EPYC).", "ωB97X-D3(BJ) relaxations of an anion, with its vibrations, and its single points in four functionals and with spin–orbit coupling, in PySCF, 2 runs (7 to 13 atoms): 534 to 612 s each on 4 vCPUs (AMD EPYC).", "ωB97X-D3(BJ) relaxations of an anion, in PySCF (6 atoms): 246 s on 4 vCPUs (Intel Xeon)."]}